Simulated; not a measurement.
{"formula": "RbC8", "space_group": "Fddd", "property": "relaxed structure and ground state", "method": {"name": "r²SCAN+D3", "program": "dft", "in_general": "The crystal is relaxed with density functional theory in a plane-wave PAW code, using r²SCAN+D3, with spin. That is r²SCAN, a meta-GGA functional, with the D3(BJ) correction for dispersion forces. DFT starts from a learned potential's guess (PET-MAD or PET-OMat) where that lies near the starting structure, and from the starting structure too where the guess goes far. A few collinear magnetic orders are tried wherever a moment survives, and the relaxation keeps the starting symmetry unless such an order lowers it. All this is at 0 K, for perfectly ordered crystals, without zero-point energy, spin–orbit coupling or a Hubbard U. D3 adds an attraction between pairs of atoms, whose strength goes by their elements and their numbers of neighbours. It is used with Becke–Johnson damping and without its three-body term. D4 has one, but its pair terms differ too, since they depend on charges and have other fitted numbers. In the binding between layers, chains or molecules, that difference outweighed the triples in about half of 38 crystals that we compared. For some elements the pairs' strength can change abruptly with the number of neighbours, which put steps of up to 75 meV per atom in the energies of their measured crystals as we scaled the cells. Such steps turned up with Cr, Mn, Fe, Co, Ni, Ge, Mo, Tc, Ru, Pd, In, Sn, W, Re, Tl and Pb, though seldom with some of them."}, "structure": {"origin_choice": 2, "cell": {"a": 4.945, "b": 8.565, "c": 22.397}, "sites": [["Rb", "8a", 0.125, 0.125, 0.125], ["C", "32h", 0.125, 0.2916, 0], ["C", "32h", 0.1249, 0.2917, 0.5013]], "relaxed_in": "r²SCAN+D3", "starting_structure": "a calculated one from the Alexandria database", "before_relaxation": {"space_group": "Fddd", "origin_choice": 2, "cell": {"a": 4.96, "b": 8.593, "c": 22.802}, "sites": [["Rb", "8a", 0.125, 0.125, 0.125], ["C", "32h", 0.125, 0.2916, 0], ["C", "32h", 0.1249, 0.2917, 0.501]]}}, "values": {"volume_Å3_per_atom": 13.17, "density_g_per_cm3": 2.54, "formation_energy_eV_per_atom": -0.044, "band_gap_eV": 0.0, "magnetic_order": "none"}, "notes_on_the_results": {"notes": ["Relaxed RbC₈: space group Fddd, 18 atoms in the primitive cell, 13.17 Å³ per atom, 2.54 g/cm³", "Neighbours: Rb has 12 C (8 at 3.14 and 4 at 3.17 Å). C1 has 3 C at 1.43 Å and 2 Rb at 3.14 Å. C2 has 3 C at 1.43 Å and 1 Rb at 3.17 Å.", "Formation energy: −0.044 eV per atom, from bcc Rb (space group Im-3m) and graphite (space group P6_3/mmc).", "Magnetism: no moments survive from a start with parallel spins.", "Band gap (r²SCAN+D3): none, so it is a metal. The density of states at the Fermi level, averaged over about 0.1 eV, is 0.20 per eV per atom."]}, "run_times": {"this_calculation": ["The learned potential PET-MAD, first guess at the structure, which DFT may not use (18 atoms): 13 s on 4 vCPUs (AMD EPYC).", "r²SCAN+D3 single point, 2 runs (18 atoms): 7 s (160 k-points, light settings) and 10 s (36 k-points, spin-polarised) on 4 vCPUs (AMD EPYC).", "r²SCAN+D3 single point, 2 runs (18 atoms): 7 s (160 k-points, spin-polarised, light settings) and 8 s (400 k-points) on 16 vCPUs (Intel Xeon).", "r²SCAN+D3 relaxation (18 atoms, 243 k-points, 7 steps): 12 s on 16 vCPUs (AMD EPYC).", "r²SCAN+D3 single point with band energies (18 atoms, 225 k-points, bands at 176 k-points): 12 s on 16 vCPUs (Intel Xeon).", "s-dftd3, D3 dispersion energies at several volumes (18 atoms): 1 s on 4 vCPUs (AMD EPYC).", "Together these used 12 vCPU-minutes."]}}